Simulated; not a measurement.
{"formula": "Mo3S4", "space_group": "P-1", "property": "Raman spectrum", "method": {"name": "harmonic modes at Γ, from force constants by displacements in r²SCAN", "program": "The DFT code, with our own scripts for the modes and their symmetries", "known_error": "In our tests on 8 metals, half of 23 measured Raman lines were met within 2.1%, but three were 13 to 15% off."}, "notes": ["Only a few kinds of bond are examined in naming a mode's motion, so it may also stretch others.", "The lines' areas aren't calculated.", "Scattering by magnons is left out.", "The k-points can move a metal's low modes far: in our tests a denser mesh raised one by half in one metal, and made a large imaginary one real in another.", "The remaining notes are on the crystal's structure and ground state.", "The measured crystal that matches it was made under high pressure, and may be only metastable at normal pressure.", "A real form can lie above another if it is made at high pressure or temperature. DFT can also misrank two forms, as r²SCAN puts rutile above anatase, and hcp Co above bcc."], "caution": "Some of these results are doubtful; see the notes after them.", "values": {"lines_allowed_by_symmetry": 21, "strongest_line_cm-1": null, "strongest_line_percent_of_area": null, "strongest_line_efficiency_1e-9_per_cm_per_sr": null, "total_efficiency_1e-9_per_cm_per_sr": null, "lines": [{"frequency_cm-1": 125, "symmetry": "Ag", "kinetic_energy_and_motion": "Mo 79%, S 21%"}, {"frequency_cm-1": 163, "symmetry": "Ag", "kinetic_energy_and_motion": "Mo 70%, S 30%"}, {"frequency_cm-1": 172, "symmetry": "Ag", "kinetic_energy_and_motion": "Mo 73%, S 27%"}, {"frequency_cm-1": 178, "symmetry": "Ag", "kinetic_energy_and_motion": "Mo 78%, S 22%"}, {"frequency_cm-1": 184, "symmetry": "Ag", "kinetic_energy_and_motion": "Mo 78%, S 22%"}, {"frequency_cm-1": 188, "symmetry": "Ag", "kinetic_energy_and_motion": "Mo 77%, S 23%"}, {"frequency_cm-1": 207, "symmetry": "Ag", "kinetic_energy_and_motion": "Mo 94%"}, {"frequency_cm-1": 220, "symmetry": "Ag", "kinetic_energy_and_motion": "Mo 88%"}, {"frequency_cm-1": 234, "symmetry": "Ag", "kinetic_energy_and_motion": "S 53%, Mo 47%"}, {"frequency_cm-1": 254, "symmetry": "Ag", "kinetic_energy_and_motion": "Mo 50%, S 50%"}, {"frequency_cm-1": 294, "symmetry": "Ag", "kinetic_energy_and_motion": "S 95%; stretches Mo–S"}, {"frequency_cm-1": 307, "symmetry": "Ag", "kinetic_energy_and_motion": "S 88%; stretches Mo–S"}, {"frequency_cm-1": 314, "symmetry": "Ag", "kinetic_energy_and_motion": "S 86%; stretches Mo–S"}, {"frequency_cm-1": 322, "symmetry": "Ag", "kinetic_energy_and_motion": "S 82%, Mo 18%; stretches Mo–S"}, {"frequency_cm-1": 339, "symmetry": "Ag", "kinetic_energy_and_motion": "S 71%, Mo 29%"}, {"frequency_cm-1": 351, "symmetry": "Ag", "kinetic_energy_and_motion": "S 78%, Mo 22%; stretches Mo–S"}, {"frequency_cm-1": 355, "symmetry": "Ag", "kinetic_energy_and_motion": "S 87%; stretches Mo–S"}, {"frequency_cm-1": 376, "symmetry": "Ag", "kinetic_energy_and_motion": "S 93%"}, {"frequency_cm-1": 390, "symmetry": "Ag", "kinetic_energy_and_motion": "S 75%, Mo 25%; stretches Mo–S"}, {"frequency_cm-1": 405, "symmetry": "Ag", "kinetic_energy_and_motion": "S 92%; stretches Mo–S"}, {"frequency_cm-1": 428, "symmetry": "Ag", "kinetic_energy_and_motion": "S 89%; stretches Mo–S"}], "optical_modes_by_where_symmetry_allows_them": {"Raman": "21Ag", "infrared": "18Au"}}, "structure": {"cell": {"a": 6.394, "b": 6.653, "c": 6.833, "alpha": 104.18, "beta": 117.53, "gamma": 103.95}, "sites": [["Mo", "2i", 0.0155, 0.0136, 0.3074], ["Mo", "2i", 0.2876, 0.5017, 0.0057], ["Mo", "2i", 0.4428, 0.9815, 0.6766], ["S", "2i", 0.0115, 0.705, 0.4301], ["S", "2i", 0.0579, 0.7689, 0.9769], ["S", "2i", 0.4475, 0.2143, 0.0324], ["S", "2i", 0.4622, 0.2788, 0.5464]], "relaxed_in": "r²SCAN", "starting_structure": "a measured one from the Crystallography Open Database"}, "ground_state": {"method": "r²SCAN", "program": "dft", "energy_above_hull_meV_per_atom": 74, "magnetic_order": "antiferromagnetic"}, "notes_on_the_results": {"notes": ["In r²SCAN the crystal has no gap, so any laser would be in resonance.", "A separate calculation of its harmonic spectrum, by frozen waves, found no imaginary mode at its own wavevectors.", "The remaining notes are on the crystal's structure and ground state.", "Another structure of this formula, a measured one (COD 1539033) in space group R-3, lies 23 meV per atom below the crystal.", "DFT often gives a metal weak moments that the real one lacks, so this one's may not be real."]}, "run_times": {"this_property": ["r²SCAN finite-difference Γ-point phonons with their ground state (28 atoms, 210 k-points, spin-polarised): 8.7 h on 16 vCPUs (Intel Xeon)."]}}